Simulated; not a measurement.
{"material": "P-6m2 MoP(0001) on P6₃/mmc V₂AlC(0001)", "family": "joints between two conductors", "design": {"substrate": "V2AlC", "film": "MoP", "fit": 1}, "method": "One abrupt interface between two stoichiometric slabs in vacuum, at 0 K, with the film strained to the substrate. Indices are on the axes of each space group's standard setting. Each crystal was relaxed beforehand in r²SCAN+rVV10 in VASP. The learned potential PET-MAD ranked its faces and endings, and with D3 chose the arrangement, and but for magnetic metals and some other magnets set the film's thinning and inner displacements and each slab's far face, which DFT holds as they are. r²SCAN+rVV10 in our DFT code (PAW, 480 eV, dipole correction) relaxed up to 6 Å on each side of the interface, and the same atoms of each slab alone, for up to three pairs of endings. The values are those of the pair with the highest work of separation less the cost of its two cuts, which is the potential's less what the bare slabs gain in DFT.", "check_against_measurements": {"summary": "The works were compared with published values for 30 pairs. The 6 pairs of solid elements, whose values rest on estimated surface energies, were 0.27 J/m² off (root mean square), but the 24 of a metal on a carbide, nitride or boride, mostly measured as liquid drops and then raised by 28% (the median by which the solid metals' calculated surface energies exceed their liquids' measured surface tensions), were 1.3 J/m² too high on average, and their differences hardly beat predicting none (1.15 against 1.26 J/m²). The work functions of 41 faces, nearly all of elements, were 0.31 eV off, and 0.11 eV too low on average. Works between other compounds, and the distance, are unchecked. About a fifth of the library was added after this comparison: most of its magnets, ordered alloys and semimetals, every crystal of over 24 atoms, and those with Pr, Nd or a noble gas.", "properties": {"work of separation": {"bar": "missed, with an error in a change of 1.18 J/m², against a bar of 0.45 and 1.44 for predicting no change", "least_change_taken_as_resolved": "1.45 J/m²"}, "contact potential": {"bar": "missed, with an error in a change of 0.41 eV, against a bar of 0.30 and 0.82 for predicting no change", "least_change_taken_as_resolved": "0.45 eV"}}}, "warnings": ["Nothing tests how far the two crystals would react in time, or whether this interface could be grown. Other faces, endings or oxygen contents can give very different values."], "substrate": {"formula": "V2AlC", "space_group": "P6_3/mmc", "lattice_lengths_A": [2.88, 2.88, 13.097], "face": "(0001)", "cells_in_the_ending": 1, "outer_planes_before_relaxing": "V, C at 1.1 Å, V at 2.3 Å", "on_the_relaxed_bare_face": "each element's outermost atom lies at a depth of 0.0 Å for V, 1.0 Å for C and 4.4 Å for Al", "bare_work_function_eV": 4.91}, "film": {"formula": "MoP", "space_group": "P-6m2", "lattice_lengths_A": [3.229, 3.229, 3.18], "face": "(0001)", "cells_in_the_ending": 1, "outer_planes_before_relaxing": "Mo, P at 1.6 Å", "on_the_relaxed_bare_face": "each element's outermost atom lies at a depth of 0.0 Å for Mo and 1.4 Å for P", "note": "The lattice lengths are the unstrained crystal's, and the bare levels the strained film's.", "bare_work_function_eV": 4.22}, "fit": "7 cells of MoP(0001) on 9 of V₂AlC(0001), with [5-4-10] along [11-20], in 64.6 Å² and 128 atoms; the film is strained by +1.1% and +1.1% in the plane and −0.5% along its normal", "values": {"work_of_separation_J_per_m2": 5.68, "shortest_distance_across_A": 2.41, "contact_potential_eV": -0.69}, "standard_errors": {}, "definitions": {"work_of_separation_J_per_m2": "The energy to part the interface into two relaxed slabs, with the film still strained.", "shortest_distance_across_A": "The shortest distance between an atom of the substrate and one of the film.", "contact_potential_eV": "The film's work function less the substrate's, on the bare faces that join."}, "search": ["the learned potential PET-MAD, with D3's dispersion, relaxed 64 placings of 4 pairs of endings, and has a work of separation of 6.19 J/m² for this one", "V₂AlC ends, before relaxing and in one cell of its face, in V, C at 1.1 Å, V at 2.3 Å", "MoP ends, before relaxing and in one cell of its face, in Mo, P at 1.6 Å"], "other_endings": ["in the same DFT with MoP ending in P, Mo at 1.6 Å, which ranks 1.00 J/m² behind: contact potential +0.75 eV and work of separation 4.67 J/m², with a bare work function of 5.66 eV for MoP and P–V nearest across (its joined cell's furthest atom, of P, moved 0.15 Å)", "in the same DFT with V₂AlC ending in Al, V at 2.1 Å, which ranks 1.33 J/m² behind: contact potential −0.03 eV and work of separation 4.38 J/m², with a bare work function of 4.25 eV for V₂AlC and Mo–Al nearest across (its joined cell's furthest atom, of Al, moved 0.51 Å)"], "bonding": "shortest distance across 2.41 Å (Mo–V, the film's atom first); contacts within 1.17 times their covalent radii and 0.7 Å of both atoms' shortest: Mo–V 27.8 per nm² at 2.41–3.15 Å", "structure": {"cell_A": [[8.639, 0.0, 0.0], [-4.32, 7.482, 0.0], [0.0, 0.0, 38.4]], "symbols": "Al V C V Al V C V Al V C V Al V C V Al V C V Al V C V Al V C V Al V C V Al V C V Al V C V Al V C V Al V C V Al V C V Al V C V Al V C V Al V C V Al V C V Al V C V P Mo P Mo P Mo P Mo P Mo P Mo P Mo P Mo P Mo P Mo P Mo P Mo P Mo P Mo P Mo P Mo P Mo P Mo P Mo P Mo P Mo P Mo P Mo P Mo P Mo P Mo P Mo P Mo", "substrate_atoms": 72, "positions_from_the_learned_potential_A": [[0.0, 1.67, 7.07], [1.44, 0.83, 9.28], [0.0, 0.0, 10.4], [0.0, 1.67, 11.53], [1.44, 0.83, 13.68], [-0.02, 1.65, 15.83], [4.3, 7.46, 16.95], [1.38, 0.85, 18.1], [-1.44, 4.16, 7.07], [0.0, 3.33, 9.28], [-1.44, 2.5, 10.4], [-1.44, 4.16, 11.53], [0.0, 3.33, 13.68], [-1.44, 4.16, 15.83], [-1.45, 2.51, 16.98], [-0.02, 3.38, 18.04], [-2.88, 6.65, 7.07], [-1.44, 5.82, 9.28], [-2.88, 4.99, 10.4], [-2.88, 6.65, 11.53], [-1.44, 5.82, 13.68], [-2.88, 6.65, 15.85], [-2.85, 4.98, 16.95], [-1.4, 5.85, 18.1], [2.88, 1.67, 7.07], [4.32, 0.83, 9.28], [2.88, 0.0, 10.4], [2.88, 1.67, 11.53], [4.32, 0.83, 13.68], [2.87, 1.65, 15.84], [2.87, 0.02, 16.95], [4.33, 0.8, 18.15], [1.44, 4.16, 7.07], [2.88, 3.33, 9.28], [1.44, 2.5, 10.4], [1.44, 4.16, 11.53], [2.88, 3.33, 13.68], [1.44, 4.15, 15.8], [1.4, 2.49, 16.92], [2.84, 3.28, 18.04], [0.0, 6.65, 7.07], [1.44, 5.82, 9.28], [0.0, 4.99, 10.4], [0.0, 6.65, 11.53], [1.44, 5.82, 13.68], [0.01, 6.67, 15.83], [0.02, 5.03, 16.92], [1.5, 5.81, 18.05], [5.76, 1.67, 7.07], [7.2, 0.83, 9.28], [5.76, 0.0, 10.4], [5.76, 1.67, 11.53], [7.2, 0.83, 13.68], [5.76, 1.66, 15.87], [1.46, 7.48, 16.98], [7.21, 0.86, 18.15], [4.32, 4.16, 7.07], [5.76, 3.33, 9.28], [4.32, 2.5, 10.4], [4.32, 4.16, 11.53], [5.76, 3.33, 13.68], [4.34, 4.14, 15.83], [4.31, 2.48, 16.98], [5.73, 3.32, 18.15], [2.88, 6.65, 7.07], [4.32, 5.82, 9.28], [2.88, 4.99, 10.4], [2.88, 6.65, 11.53], [4.32, 5.82, 13.68], [2.89, 6.65, 15.83], [2.9, 4.95, 16.92], [4.33, 5.76, 18.09], [2.05, 2.37, 31.33], [3.28, 3.79, 29.76], [2.05, 2.37, 28.17], [3.28, 3.8, 26.59], [2.06, 2.38, 25.0], [3.28, 3.81, 23.43], [2.12, 2.42, 21.76], [3.47, 3.95, 20.29], [-0.42, 4.5, 31.33], [0.82, 5.93, 29.76], [-0.42, 4.51, 28.17], [0.82, 5.93, 26.59], [-0.42, 4.5, 25.0], [0.8, 5.92, 23.44], [-0.41, 4.43, 21.76], [0.6, 6.02, 20.29], [7.6, 1.3, 31.33], [0.2, 2.72, 29.76], [7.6, 1.3, 28.17], [0.2, 2.73, 26.59], [7.62, 1.3, 25.01], [0.22, 2.73, 23.44], [7.58, 1.27, 21.87], [0.23, 2.5, 20.29], [-2.89, 6.64, 31.33], [2.67, 0.59, 29.76], [-2.89, 6.65, 28.17], [2.67, 0.59, 26.59], [-2.89, 6.65, 25.01], [2.66, 0.6, 23.44], [-2.89, 6.65, 21.81], [2.71, 0.59, 20.28], [5.13, 3.43, 31.33], [-2.27, 4.86, 29.76], [5.13, 3.44, 28.17], [-2.27, 4.87, 26.59], [5.13, 3.45, 25.01], [-2.26, 4.86, 23.44], [5.17, 3.43, 21.86], [-2.29, 4.83, 20.28], [4.52, 0.23, 31.33], [5.75, 1.65, 29.76], [4.52, 0.23, 28.17], [5.75, 1.66, 26.59], [4.51, 0.23, 25.01], [5.75, 1.66, 23.47], [4.51, 0.27, 21.86], [5.76, 1.66, 20.33], [2.67, 5.57, 31.33], [3.9, 7.0, 29.76], [2.67, 5.58, 28.17], [3.9, 7.0, 26.59], [2.66, 5.58, 25.01], [3.9, 6.99, 23.44], [2.59, 5.62, 21.76], [3.88, 7.03, 20.28]], "relaxed_positions_A": [[0.0, 1.67, 7.07], [1.44, 0.83, 9.28], [0.0, 0.0, 10.4], [0.0, 1.67, 11.53], [1.44, 0.83, 13.68], [-0.03, 1.66, 15.83], [4.31, 7.47, 16.94], [1.4, 0.83, 18.1], [-1.44, 4.16, 7.07], [0.0, 3.33, 9.28], [-1.44, 2.5, 10.4], [-1.44, 4.16, 11.53], [0.0, 3.33, 13.68], [-1.44, 4.17, 15.82], [-1.45, 2.52, 16.98], [-0.03, 3.38, 18.06], [-2.88, 6.65, 7.07], [-1.44, 5.82, 9.28], [-2.88, 4.99, 10.4], [-2.88, 6.65, 11.53], [-1.44, 5.82, 13.68], [-2.88, 6.65, 15.83], [-2.86, 4.98, 16.94], [-1.42, 5.85, 18.1], [2.88, 1.67, 7.07], [4.32, 0.83, 9.28], [2.88, 0.0, 10.4], [2.88, 1.67, 11.53], [4.32, 0.83, 13.68], [2.87, 1.66, 15.83], [2.87, 0.02, 16.95], [4.33, 0.81, 18.15], [1.44, 4.16, 7.07], [2.88, 3.33, 9.28], [1.44, 2.5, 10.4], [1.44, 4.16, 11.53], [2.88, 3.33, 13.68], [1.44, 4.16, 15.82], [1.4, 2.48, 16.94], [2.85, 3.28, 18.06], [0.0, 6.65, 7.07], [1.44, 5.82, 9.28], [0.0, 4.99, 10.4], [0.0, 6.65, 11.53], [1.44, 5.82, 13.68], [0.01, 6.68, 15.83], [0.01, 5.04, 16.94], [1.49, 5.82, 18.06], [5.76, 1.67, 7.07], [7.2, 0.83, 9.28], [5.76, 0.0, 10.4], [5.76, 1.67, 11.53], [7.2, 0.83, 13.68], [5.76, 1.67, 15.86], [1.46, 7.48, 16.98], [7.22, 0.85, 18.15], [4.32, 4.16, 7.07], [5.76, 3.33, 9.28], [4.32, 2.5, 10.4], [4.32, 4.16, 11.53], [5.76, 3.33, 13.68], [4.33, 4.14, 15.83], [4.3, 2.48, 16.98], [5.74, 3.33, 18.15], [2.88, 6.65, 7.07], [4.32, 5.82, 9.28], [2.88, 4.99, 10.4], [2.88, 6.65, 11.53], [4.32, 5.82, 13.68], [2.88, 6.65, 15.83], [2.91, 4.96, 16.93], [4.34, 5.78, 18.1], [2.05, 2.36, 31.32], [3.28, 3.79, 29.75], [2.05, 2.37, 28.16], [3.28, 3.79, 26.58], [2.06, 2.38, 25.01], [3.28, 3.82, 23.43], [2.11, 2.43, 21.77], [3.52, 3.95, 20.28], [-0.42, 4.5, 31.32], [0.81, 5.93, 29.75], [-0.42, 4.51, 28.16], [0.82, 5.93, 26.58], [-0.41, 4.49, 25.01], [0.79, 5.91, 23.43], [-0.39, 4.42, 21.78], [0.57, 6.05, 20.28], [7.6, 1.29, 31.32], [0.2, 2.72, 29.75], [7.6, 1.3, 28.16], [0.2, 2.73, 26.58], [7.61, 1.3, 25.02], [0.22, 2.72, 23.43], [7.56, 1.26, 21.9], [0.19, 2.46, 20.28], [-2.89, 6.64, 31.32], [2.67, 0.58, 29.75], [-2.89, 6.64, 28.16], [2.67, 0.59, 26.58], [-2.89, 6.64, 25.02], [2.66, 0.6, 23.44], [-2.88, 6.65, 21.82], [2.73, 0.64, 20.26], [5.13, 3.43, 31.32], [-2.27, 4.86, 29.75], [5.13, 3.44, 28.16], [-2.27, 4.86, 26.58], [5.13, 3.45, 25.02], [-2.25, 4.87, 23.44], [5.19, 3.43, 21.9], [-2.26, 4.79, 20.27], [4.52, 0.23, 31.32], [5.75, 1.65, 29.75], [4.52, 0.23, 28.16], [5.75, 1.66, 26.58], [4.51, 0.22, 25.02], [5.75, 1.66, 23.47], [4.5, 0.28, 21.89], [5.75, 1.67, 20.32], [2.67, 5.57, 31.32], [3.9, 7.0, 29.75], [2.67, 5.58, 28.16], [3.9, 7.0, 26.58], [2.65, 5.58, 25.01], [3.9, 6.98, 23.44], [2.58, 5.6, 21.79], [3.83, 7.02, 20.26]], "largest_force_eV_per_A": 0.025}, "run_times": ["structure search with the learned potential PET-MAD and D3 (128 atoms): 136 s on 16 vCPUs (Intel Xeon).", "r²SCAN+rVV10 relaxation of a slab in our DFT code, 7 runs (56 to 128 atoms): 34 to 294 s each on 16 vCPUs (AMD EPYC).", "r²SCAN+rVV10 single point of a slab in our DFT code, 7 runs (56 to 128 atoms): 13 to 206 s each on 16 vCPUs (AMD EPYC)."]}